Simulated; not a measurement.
{"formula": "Sc2Ge2O7", "space_group": "Fd-3m", "property": "spin–orbit splittings at the band edges", "method": {"name": "r²SCAN with spin–orbit coupling", "program": "dft", "known_error": "In our tests on 11 semiconductors with no atom heavier than tellurium, r²SCAN's split-off energies were typically 5% under the measured ones (in Carrier and Wei, arXiv:cond-mat/0403409), while its gaps are usually too narrow, and its spin splittings have had only one test against measurement (Sakano et al., arXiv:1205.3005)."}, "notes": ["The bands, and so the gap, were made self-consistent with spin–orbit coupling, with no atom moved.", "The crystal has an inversion, which with time reversal keeps every level twofold, so no band's spins are split.", "Coordinates of k are in the reciprocal axes of the conventional cell.", "The remaining notes are on the crystal's structure and ground state.", "The gap in r²SCAN is typically 20 to 30% too narrow, by our tests."], "structure": {"origin_choice": 2, "cell": {"a": 9.607}, "sites": [["Sc", "16c", 0, 0, 0], ["Ge", "16d", 0.5, 0.5, 0.5], ["O", "8a", 0.125, 0.125, 0.125], ["O", "48f", 0.4181, 0.125, 0.125]], "relaxed_in": "r²SCAN", "starting_structure": "a calculated one from the Materials Project"}, "values": {"r²SCAN_gap_without_the_coupling_eV": 4.26, "r²SCAN_gap_with_the_coupling_eV": 4.26, "valence_top_at": "near k = (0.69, 0.67, 0)", "conduction_bottom_at": "near k = (0.71, 0, 0)", "valence_spin_splitting_meV": 0, "valence_spin_splitting_coefficient_α_eV_Å": 0, "conduction_spin_splitting_meV": 0, "conduction_spin_splitting_coefficient_α_eV_Å": 0}, "ground_state": {"method": "r²SCAN", "program": "dft", "energy_above_hull_meV_per_atom": 0, "magnetic_order": "none"}, "notes_on_the_results": {"notes": ["Without the coupling, neither edge is a threefold level that lies clear of the other bands, so no split-off energy is given."]}, "run_times": {"this_property": ["r²SCAN+SOC single point with band energies (22 atoms, 4×4×4 k-mesh, with a search for the band edges): 2.0 min on 16 vCPUs (Intel Xeon)."]}}